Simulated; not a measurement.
{"formula": "In4Ti3Br12", "space_group": "Cm", "property": "surface energy and band edges", "of": {"face": "(0 0 1)", "terminations": ["In, with 3 Br at 2.55 Å beneath it as cut", "In, with 3 Br at 2.73 Å beneath it as cut"]}, "method": {"name": "r²SCAN+U+rVV10 (U = 1.4 eV on Ti) on a slab", "program": "dft"}, "notes": ["The cut isn't flat, but goes round some atoms.", "The cut breaks 8.5 In–Br (3.21 to 3.41 Å) bonds per nm², besides 8.5 In–Br (3.74 to 3.75 Å) contacts, for the two new faces together.", "The slab's two sides differ, so its energy and stress are their means, and any pair of numbers is in the order of the terminations.", "With a U, the d or f electrons at a face may have several states, and no other was sought.", "The slab is bare and stoichiometric. A learned potential (PET-OMat) chose its cut.", "The remaining notes are on the crystal's structure and ground state.", "In our tests on five chlorides and bromides, the gap in r²SCAN with a U was up to 1.5 eV too narrow.", "r²SCAN+U+rVV10 can choose the wrong magnetic order, or give one to a crystal that really has none.", "With a U, an order of the d orbitals can distort a crystal far more than it really does."], "caution": "Some of these results are doubtful; see the notes after them.", "values": {"mean_surface_energy_J_per_m2": null, "ionisation_energy_eV": null, "electron_affinity_eV": null}, "structure": {"cell": {"a": 12.755, "b": 7.373, "c": 13.015, "beta": 107.67}, "sites": [["In", "2a", 0, 0, 0], ["In", "2a", 0.1678, 0, 0.592], ["In", "2a", 0.3661, 0, 0.2168], ["In", "2a", 0.5978, 0, 0.8242], ["Ti", "2a", 0.6683, 0, 0.1543], ["Ti", "2a", 0.7545, 0, 0.4025], ["Ti", "2a", 0.8483, 0, 0.6638], ["Br", "2a", 0.0516, 0, 0.7786], ["Br", "2a", 0.4691, 0, 0.0314], ["Br", "2a", 0.6409, 0, 0.5419], ["Br", "2a", 0.8754, 0, 0.2713], ["Br", "4b", 0.128, 0.2511, 0.2809], ["Br", "4b", 0.2121, 0.2516, 0.0292], ["Br", "4b", 0.3056, 0.252, 0.7807], ["Br", "4b", 0.3851, 0.2557, 0.5334]], "relaxed_in": "r²SCAN+U+rVV10 (U = 1.4 eV on Ti)", "starting_structure": "a calculated one from the Materials Cloud three-dimensional crystals database, as copied in the data set Massive Atomic Diversity", "slab": {"atoms": 76, "thickness_A": 24.8, "surface_cell": {"a": 7.37, "b": 12.75, "gamma": 90.0}}}, "ground_state": {"method": "r²SCAN+U+rVV10", "program": "dft", "energy_above_hull_meV_per_atom": 3, "magnetic_order": "antiferromagnetic", "kind_of_order_is_decided_in_this_method": false}, "notes_on_the_results": {"notes": ["Those differ slightly, which adds to the error of any difference between the runs, and can by itself fail a check.", "As cut, the slab has an electric field inside, from a polar cut or from charge that passes between its sides, and it wasn't relaxed. Another termination of this face needn't have one. Such a field tilts a slab's levels, and makes its energy depend on its thickness. So its figures are unreliable, and none is given as a value.", "The remaining notes are on the crystal's structure and ground state.", "The crystal's relaxation began in space group R-3m with 19 atoms in the primitive cell, and didn't keep that symmetry.", "The magnetic order is undecided, since the lowest states are too close to rank with confidence.", "The gap depends on the order: in r²SCAN+U+rVV10 and on the same k-points, another state, with a net moment of 2.0 μB per formula unit, has a gap that is 0.12 eV narrower."], "on_the_method": {"known_error": "None applies, since it gives no value."}}, "run_times": {"this_property": ["The learned potential PET-OMat, first guess at the structure, which DFT may not use (38 atoms): 20 s on 4 vCPUs (AMD EPYC).", "The learned potential PET-OMat, screening and relaxations of candidate slabs, 5 runs: from 2.5 min (at most 96 atoms, 1 face) to 11 min (at most 200 atoms, 7 faces) on 16 vCPUs, summing to 24 min.", "r²SCAN+U+rVV10 single point, 5 runs (spin-polarised, cell with vacuum): from 5.6 min (114 atoms, 4 k-points) to 54 min (114 atoms, 24 k-points) on 32 vCPUs (AMD EPYC), summing to 97 min.", "r²SCAN+U+rVV10 single point, 8 runs (spin-polarised): from 19 s (38 atoms, 12 k-points) to 9.7 min (76 atoms, 6 k-points, cell with vacuum) on 16 vCPUs (AMD EPYC), summing to 25 min.", "r²SCAN+U+rVV10 single point, out of memory, 2 runs (114 atoms, spin-polarised, cell with vacuum): 40 s (4 k-points) and 65 s (24 k-points) on 32 vCPUs.", "r²SCAN+U+rVV10 single point, 2 runs (114 atoms, 3 k-points, spin-polarised, cell with vacuum): 24 to 31 min each on 32 vCPUs (AMD EPYC).", "r²SCAN+U+rVV10 single point with band energies (38 atoms, 9 k-points, bands at 1 k-point, spin-polarised): 21 s on 16 vCPUs (AMD EPYC).", "HSE06 single point with band energies (38 atoms, 9 k-points, bands at 2 k-points, spin-polarised): 96 s on 32 vCPUs (AMD EPYC).", "Together these used 96 vCPU-hours.", "These runs were for 8 cuts of its faces together."]}}